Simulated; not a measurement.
{"formula": "BiNiO3", "space_group": "P2_1/m", "property": "Bader charges", "method": {"name": "r²SCAN+U (U = 2.4 eV on Ni), with Bader's analysis of the density", "program": "our DFT code", "known_error": "In our tests on over 100 crystals, our DFT code's and VASP's mean charges of an element differed by 0.01 e in the median, and by about 0.3 e at most, in perchlorates, where our DFT code's match a calculation with all the electrons."}, "notes": ["Sites are numbered by element in the order of the structure's list, and are given only where an element's atoms differ by 0.05 e or more.", "A Bader charge is not an oxidation state: in a salt it's usually smaller, and in an alloy it also counts how the atoms share the space.", "Our own script averages the atoms' charges, and gives any maximum of the density on a bond between two like atoms of a non-metal or metalloid to those atoms.", "The values leave out spin–orbit coupling.", "The remaining notes are on the crystal's structure and ground state.", "In our tests on oxides of divalent Mn or Ni, the gap in r²SCAN with a U was mostly too narrow, by up to 1.8 eV.", "r²SCAN+U can choose the wrong magnetic order, or give one to a crystal that really has none."], "values": {"mean_charges_e": {"Bi": 2.2, "Ni": 1.33, "O": -1.18}, "charges_of_unlike_sites_e": {"Bi1": 1.99, "Bi2": 2.42}, "mean_basin_volumes_Å3": {"Bi": 14.8, "Ni": 8.5, "O": 11.5}}, "structure": {"cell": {"a": 5.318, "b": 7.748, "c": 5.621, "beta": 90.49}, "sites": [["Bi", "2e", 0.0173, 0.25, 0.449], ["Bi", "2e", 0.4704, 0.25, 0.9333], ["Ni", "2a", 0, 0, 0], ["Ni", "2d", 0.5, 0, 0.5], ["O", "2e", 0.6121, 0.25, 0.5728], ["O", "2e", 0.8515, 0.25, 0.0304], ["O", "4f", 0.199, 0.0685, 0.7061], ["O", "4f", 0.3207, 0.0668, 0.1816]], "relaxed_in": "r²SCAN+U (U = 2.4 eV on Ni)", "starting_structure": "a calculated one from the Materials Project"}, "ground_state": {"method": "r²SCAN+U", "program": "our DFT code", "energy_above_hull_meV_per_atom": 33, "magnetic_order": "antiferromagnetic"}, "run_times": {"this_property": ["Our DFT code, r²SCAN+U single point with Bader charges (20 atoms, 168 k-points, spin-polarised): 80 s on 16 vCPUs (AMD EPYC)."]}}